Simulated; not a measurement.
{"formula": "C14H13NO", "space_group": "Pc", "property": "refractive index and optical absorption", "method": {"name": "r²SCAN+rVV10 by independent particles, moved to HSE06's gap, without excitons, local fields, phonons or spin–orbit coupling", "program": "dft", "known_error": "In our tests on three crystals of molecules or rare-gas atoms the refractive index was 6 to 9% too high, partly because their relaxed cells are denser than the measured ones."}, "notes": ["Local fields, which are strong in a molecule or a molecular ion, would lower the index most along its bonds, and can halve the birefringence, though they hardly changed a carbonate's.", "The onsets rest on HSE06's gap, which is too narrow in such crystals, and leave out excitons, which lower a real edge and so take back much of that error, or reverse it. In our two tests, that gap lay 0.3 and 0.4 eV above the measured edge of absorption.", "Coordinates of k are in the reciprocal axes of the conventional cell.", "The remaining notes are on the crystal's structure and ground state.", "In a crystal of molecules, the gap in r²SCAN+rVV10 was typically 35 to 45% narrower than by G₀W₀ in our tests."], "structure": {"cell": {"a": 12.809, "b": 5.155, "c": 7.888, "beta": 97.27}, "sites": [["C", "2a", 0, 0.029, 0], ["C", "2a", 0.0024, 0.4175, 0.8308], ["C", "2a", 0.1043, 0.0669, 0.0637], ["C", "2a", 0.1073, 0.4533, 0.8956], ["C", "2a", 0.1611, 0.2802, 0.013], ["C", "2a", 0.2709, 0.3279, 0.0767], ["C", "2a", 0.3297, 0.1881, 0.1981], ["C", "2a", 0.4402, 0.2261, 0.2611], ["C", "2a", 0.4901, 0.046, 0.3778], ["C", "2a", 0.5015, 0.4302, 0.2094], ["C", "2a", 0.596, 0.0648, 0.4392], ["C", "2a", 0.6072, 0.4502, 0.2704], ["C", "2a", 0.6559, 0.2674, 0.3852], ["C", "2a", 0.9482, 0.2032, 0.8825], ["H", "2a", 0.1416, 0.0747, 0.6535], ["H", "2a", 0.1489, 0.3798, 0.3543], ["H", "2a", 0.3062, 0.4921, 0.0181], ["H", "2a", 0.2937, 0.0246, 0.256], ["H", "2a", 0.4446, 0.1135, 0.9196], ["H", "2a", 0.4669, 0.4231, 0.621], ["H", "2a", 0.6322, 0.0793, 0.0285], ["H", "2a", 0.6527, 0.3881, 0.7313], ["H", "2a", 0.7847, 0.2421, 0.5664], ["H", "2a", 0.7961, 0.4538, 0.4104], ["H", "2a", 0.8195, -0.0022, 0.8582], ["H", "2a", 0.9591, 0.1397, 0.5394], ["H", "2a", 0.9633, 0.4457, 0.239], ["O", "2a", 0.8454, 0.1677, 0.8165], ["N", "2a", 0.7652, 0.2802, 0.4395]], "relaxed_in": "r²SCAN+rVV10", "starting_structure": "a measured one from the Crystallography Open Database"}, "values": {"refractive_index_at_long_wavelengths": 1.93, "electronic_permittivity": 3.82, "refractive_index_at_589_nm": 2.07, "refractive_index_at_589_nm_by_polarisation": {"at 20° from c": 1.67, "along b": 1.83, "at 27° from a": 2.7}, "birefringence_at_long_wavelengths": 0.734, "birefringence_at_589_nm": 1.033, "abbe_number": 7.0, "onset_of_direct_absorption_at_1_per_μm_eV": 3.14, "onset_above_band_gap_eV": 0.04, "onset_of_direct_absorption_at_10_per_μm_eV": 3.29, "direct_absorption_at_589_nm_per_μm": 0, "efficiency_of_an_ideal_solar_cell_0.5_μm_thick_by_direct_absorption_percent": 2.5}, "ground_state": {"method": "r²SCAN+rVV10", "program": "dft", "energy_above_hull_meV_per_atom": 157, "magnetic_order": "none"}, "notes_on_the_results": {"notes": ["Every transition is moved up by 0.68 eV, which makes the least direct gap 3.10 eV, as in HSE06. That is also its band gap.", "The transition across r²SCAN+rVV10's least direct gap, at the zone-boundary point k = (0.5, 0, 0), is weak: its Kane energy 2|p|²/m is 0.07 eV, as a mean over polarisations. The first transition at that point whose mean Kane energy is 1 eV or more lies 0.25 eV higher.", "Some polarisation reaches 1 per μm at 3.13 eV, and at 3.32 eV all of them do, a spread of 0.19 eV. The first polarisation lies along b and the last at 16° from c, 90° apart.", "Up to 10 eV, the mean ε₂, smoothed by 0.1 eV, has 5 peaks, of which the lowest in energy and the most prominent are 14 at 3.4 eV, 2.7 at 4.2 eV, 1.4 at 5.3 eV and 5.7 at 6.1 eV.", "The mean indices, the absorption, its onsets and the efficiency are from n and k averaged over the three principal polarisations, whose permittivities are the eigenvalues of the complex tensor. The electronic permittivity is the mean of those eigenvalues in the static limit, and so needn't be the mean index squared.", "Sunlight (AM1.5G) offers 1.3 mA/cm² above the band gap of 3.10 eV, of which a film 500 nm thick on a mirror, with no reflection at its front, absorbs 1.0. With only the radiative loss of a perfect absorber with that gap, a film's efficiency would be 2.5%.", "At photon energies where a polarisation has a negative ε₁ and an ε₂ under 0.05, it reflects light and hardly absorbs it, so its k counts as zero in the absorption, the onsets and the efficiency. That holds for a uniform film, and for these smeared lines, which have no far tails. Lines with tails could absorb much of that light, and so could a film of very fine grains, unless all three ε₁ are negative. Counting that k would raise the efficiency from 2.5 to 3.2%."]}, "run_times": {"this_property": ["HSE06 single point with band energies (58 atoms, 18 k-points, bands at 7 k-points): 50 s on 16 vCPUs (AMD EPYC).", "r²SCAN+rVV10 single point with independent-particle optics (58 atoms, 36 k-points, 18-point k-mesh for the optics, 212 bands, k·p interpolation between the k-points): 34 s on 16 vCPUs (AMD EPYC).", "r²SCAN+rVV10 single point with independent-particle optics (58 atoms, 36 k-points, 1 k-point for the optics, 74 empty bands): 26 s on 16 vCPUs (AMD EPYC).", "Together these used 29 vCPU-minutes."]}}